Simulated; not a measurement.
{"formula": "RbAgCdSe2", "space_group": "Cmme", "property": "electric field gradients and quadrupole couplings", "method": {"name": "r²SCAN+rVV10", "program": "dft", "known_error": "In our tests on 74 crystals, 83 quadrupole couplings of various elements lay typically 10% from the measured ones, and within 25% four times in five, though small ones can be far off."}, "notes": ["The gradients are for atoms at rest. Vzz is the tensor's principal value of largest size. A coupling is the size of eQVzz/h, for the isotope's tabulated quadrupole moment Q (Stone, IAEA, INDC(NDS)-0833, 2021).", "The remaining notes are on the crystal's structure and ground state.", "r²SCAN+rVV10 puts Cu's and Ag's filled d levels too high, so such a compound's gap is typically 0.6 to 1.1 eV too narrow, and can close."], "caution": "Some of these results are doubtful; see the notes after them.", "structure": {"cell": {"a": 6.336, "b": 14.398, "c": 6.259}, "sites": [["Rb", "4g", 0, 0.25, 0.2348], ["Ag", "4c", 0, 0, 0], ["Cd", "4b", 0.25, 0, 0.5], ["Se", "8m", 0, 0.1195, 0.7166]], "relaxed_in": "r²SCAN+rVV10", "starting_structure": "a calculated one, made by putting other elements into a structure from the Materials Project or the Crystallography Open Database and relaxing it with the learned potential PET-OMat"}, "values": {"sites": {"Rb": {"Vzz_1e21_V_per_m2": 0.28, "asymmetry": 0.81, "Vzz_axis": "along b", "isotope": "87Rb", "quadrupole_coupling_size_MHz": 0.901, "highest_NQR_line_MHz": 0.497}, "Ag": {"Vzz_1e21_V_per_m2": -21.0, "asymmetry": 0.32}, "Cd": {"Vzz_1e21_V_per_m2": 4.11, "asymmetry": 0.89}, "Se": {"Vzz_1e21_V_per_m2": 7.46, "asymmetry": 0.85}}}, "ground_state": {"method": "r²SCAN+rVV10", "program": "dft", "energy_above_hull_meV_per_atom": 22, "magnetic_order": "none"}, "notes_on_the_results": {"notes": ["Where the asymmetry is near 1, Vzz's sign and axis say little."]}, "run_times": {"this_property": ["r²SCAN+rVV10 single point with electric field gradients (10 atoms, 144 k-points): 25 s on 4 vCPUs (Intel Xeon)."]}}